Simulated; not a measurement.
{"formula": "KNdSiSe4", "space_group": "P2_1", "property": "band gap", "method": {"name": "HSE06, without phonons or spin–orbit coupling", "program": "our DFT code", "known_error": "In our tests on six semiconductors with 4f electrons in the core, HSE06's gap was narrower than the measured one, mostly an edge of absorption, by 0.35 eV on average and by up to 0.6."}, "notes": ["HSE06's band edges were sought on its k-mesh, at points where the ground state's bands lie at or near their edges, and where its own levels pointed to a narrower gap. So a place that symmetry doesn't fix is usually taken from those bands, and is only rough.", "Real 4f levels can lie within the gap, and absorb light below it.", "Coordinates of k are in the reciprocal axes of the conventional cell.", "The remaining notes are on the crystal's structure and ground state.", "Nd is calculated as trivalent, with its 4f electrons held in the core, so their moment and levels are left out. Its PAW file is pslibrary's, regenerated with an added f projector that was set by agreement with VASP."], "structure": {"cell": {"a": 6.747, "b": 6.956, "c": 8.858, "beta": 107.94}, "sites": [["K", "2a", 0.2357, 0, 0.4354], ["Nd", "2a", 0.2706, 0.0094, 0.948], ["Si", "2a", 0.2843, 0.4782, 0.1846], ["Se", "2a", 0.0884, 0.4768, 0.348], ["Se", "2a", 0.0888, 0.4332, 0.9276], ["Se", "2a", 0.4734, 0.7396, 0.765], ["Se", "2a", 0.4854, 0.747, 0.2202]], "relaxed_in": "r²SCAN+rVV10", "starting_structure": "a guess, made by putting other elements into another crystal's structure, and relaxing or resizing it with learned potentials"}, "values": {"band_gap_eV": 2.95, "gap_type": "indirect", "valence_top_at": "Γ", "conduction_bottom_at": "near k = (0.45, 0, −0.19)", "least_direct_gap_eV": 3.05, "least_direct_gap_at": "zone-boundary point k = (0.5, 0, −0.5)"}, "ground_state": {"method": "r²SCAN+rVV10", "program": "our DFT code", "energy_above_hull_meV_per_atom": 0, "band_gap_eV": 2.46, "magnetic_order_without_4f_moments": "none"}, "run_times": {"this_property": ["Our DFT code, HSE06 single point with band energies (14 atoms, 24 k-points, bands at 8 k-points): 5.4 min on 16 vCPUs (Intel Xeon)."]}}